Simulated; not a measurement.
{"material": "amorphous Y₀.₈Ca₀.₂O₁.₄ on GaN", "family": "amorphous insulators on GaN and silicon carbide", "design": {"channel": "GaN", "host": "Y", "guest": "Ca", "share": 0.2, "nitrogen": 0}, "what": "one periodic stack of amorphous Y₀.₈Ca₀.₂O₁.₄ and GaN(0001), with two interfaces", "formula": "Ca9Ga120Y36H18N120O72", "method": "Quenched from the melt with the learned potential PET-MAD, and partly relaxed in r²SCAN with the channel's inner planes held. The barriers use this stack's line-up, HSE06 edges for the channel, and dielectric-dependent PBE0 edges for the vibrating glass. The channel is two mirrored halves, whose backs are capped with hydrogen and face each other across a gap.", "check_against_measurements": {"summary": "Barriers for holes were compared with 18 photoemission values from three groups, mostly of simple oxides on GaN. A change of insulator within one group's values was 0.63 eV off, against 1.03 eV for predicting no change, but among the metal oxides alone it was hardly better than predicting no change. Barriers for electrons failed the same check (1.6 eV off, no better than no change), and oxynitrides, the interface's own dipole and the other properties are unchecked.", "properties": {"barrier for holes": {"bar": "missed, with an error in a change of 0.63 eV, where 0.5 was allowed and predicting no change gives 1.03", "least_change_taken_as_resolved": "0.65 eV"}}, "failed": {"barrier for electrons": "an error in a change of 1.63 eV, against a bar of 0.50 and 1.60 for predicting no change"}}, "known_limit": "Against 12 measured cases on GaN and SiC, ten of this method's conduction edges were within about 0.8 eV, as often high as low. MgO's was about 3 eV too low, and that of an oxide of Al and Ti 1.5 eV too high. So a change in the barrier for electrons between insulators was no better than predicting none.", "caveats": ["By our own rule, a cell is partly crystallised if its cations' strongest Bragg peak is over half a perfect crystal's. Glassy ones have 0.15 to 0.4 of it, and some lie between.", "The hybrid's gaps of these glasses can miss those of real films by about 2 eV either way. Silica's is 9.9 eV against a measured 8.9 (Afanas'ev and Stesmans, 2000), and MgO's barriers on GaN are 2.3 eV for holes and 0.1 for electrons, against a measured 1.2 and 2.8 (Supardan and colleagues, 2019)."], "quench_ps": 13.8, "partly_crystallised": false, "strongest_bragg_peak_of_the_cations": 0.264, "barriers_ev": {"electrons": 2.079, "holes": 0.276}, "r2scan_gap_at_one_k_point_ev": 1.588, "largest_force_left_ev_angstrom": 0.074, "structure_from_learned_potential": {"lattice_angstrom": [[9.567, 5.524, 0.0], [-9.567, 5.524, 0.0], [0.0, 0.0, 48.336]], "sites_fractional": [["Ga", 0.9963, 0.4965, 0.5812], ["Ga", 0.1712, 0.8369, 0.5703], ["Ga", 0.0067, 0.9993, 0.5804], ["Ga", 0.1656, 0.3238, 0.5819], ["Ga", 0.3321, 0.6658, 0.5827], ["Ga", 0.3367, 0.1627, 0.5814], ["Ga", 0.5002, 0.502, 0.5837], ["Ga", 0.6723, 0.8333, 0.5832], ["Ga", 0.5077, 0.9982, 0.5816], ["Ga", 0.6673, 0.3351, 0.5836], ["Ga", 0.8426, 0.6675, 0.5825], ["Ga", 0.832, 0.1692, 0.5689], ["N", 0.1655, 0.6646, 0.5672], ["N", 0.3433, 0.9996, 0.5659], ["N", 0.1714, 0.1634, 0.5667], ["N", 0.3288, 0.4976, 0.5688], ["N", 0.5028, 0.8285, 0.5683], ["N", 0.5011, 0.3345, 0.5689], ["N", 0.6736, 0.6681, 0.5691], ["N", 0.8369, 0.0018, 0.5671], ["N", 0.6645, 0.1692, 0.5661], ["N", 0.8321, 0.4977, 0.5677], ["N", 0.0022, 0.8346, 0.5654], ["N", 0.0037, 0.335, 0.5664], ["Ga", 0.1671, 0.664, 0.526], ["Ga", 0.3371, 0.0031, 0.5255], ["Ga", 0.1679, 0.1667, 0.5269], ["Ga", 0.3336, 0.5, 0.528], ["Ga", 0.5005, 0.8324, 0.5278], ["Ga", 0.5006, 0.3346, 0.5281], ["Ga", 0.667, 0.666, 0.5282], ["Ga", 0.8331, 0.9965, 0.5259], ["Ga", 0.6628, 0.1676, 0.5256], ["Ga", 0.8324, 0.4995, 0.5275], ["Ga", 0.9973, 0.8328, 0.5253], ["Ga", 0.0042, 0.3368, 0.5256], ["N", 0.0, 0.5, 0.5135], ["N", 0.1667, 0.8333, 0.5135], ["N", 0.0, 0.0, 0.5135], ["N", 0.1667, 0.3333, 0.5135], ["N", 0.3333, 0.6667, 0.5135], ["N", 0.3333, 0.1667, 0.5135], ["N", 0.5, 0.5, 0.5135], ["N", 0.6667, 0.8333, 0.5135], ["N", 0.5, 0.0, 0.5135], ["N", 0.6667, 0.3333, 0.5135], ["N", 0.8333, 0.6667, 0.5135], ["N", 0.8333, 0.1667, 0.5135], ["Ga", 0.0, 0.5, 0.473], ["Ga", 0.1667, 0.8333, 0.473], ["Ga", 0.0, 0.0, 0.473], ["Ga", 0.1667, 0.3333, 0.473], ["Ga", 0.3333, 0.6667, 0.473], ["Ga", 0.3333, 0.1667, 0.473], ["Ga", 0.5, 0.5, 0.473], ["Ga", 0.6667, 0.8333, 0.473], ["Ga", 0.5, 0.0, 0.473], ["Ga", 0.6667, 0.3333, 0.473], ["Ga", 0.8333, 0.6667, 0.473], ["Ga", 0.8333, 0.1667, 0.473], ["N", 0.1667, 0.6667, 0.4598], ["N", 0.3333, 1.0, 0.4598], ["N", 0.1667, 0.1667, 0.4598], ["N", 0.3333, 0.5, 0.4598], ["N", 0.5, 0.8333, 0.4598], ["N", 0.5, 0.3333, 0.4598], ["N", 0.6667, 0.6667, 0.4598], ["N", 0.8333, 1.0, 0.4598], ["N", 0.6667, 0.1667, 0.4598], ["N", 0.8333, 0.5, 0.4598], ["N", 0.0, 0.8333, 0.4598], ["N", 1.0, 0.3333, 0.4598], ["Ga", 0.1667, 0.6667, 0.4193], ["Ga", 0.3333, 1.0, 0.4193], ["Ga", 0.1667, 0.1667, 0.4193], ["Ga", 0.3333, 0.5, 0.4193], ["Ga", 0.5, 0.8333, 0.4193], ["Ga", 0.5, 0.3333, 0.4193], ["Ga", 0.6667, 0.6667, 0.4193], ["Ga", 0.8333, 1.0, 0.4193], ["Ga", 0.6667, 0.1667, 0.4193], ["Ga", 0.8333, 0.5, 0.4193], ["Ga", 0.0, 0.8333, 0.4193], ["Ga", 1.0, 0.3333, 0.4193], ["N", 0.0, 0.5, 0.406], ["N", 0.1667, 0.8333, 0.406], ["N", 0.0, 0.0, 0.406], ["N", 0.1667, 0.3333, 0.406], ["N", 0.3333, 0.6667, 0.406], ["N", 0.3333, 0.1667, 0.406], ["N", 0.5, 0.5, 0.406], ["N", 0.6667, 0.8333, 0.406], ["N", 0.5, 0.0, 0.406], ["N", 0.6667, 0.3333, 0.406], ["N", 0.8333, 0.6667, 0.406], ["N", 0.8333, 0.1667, 0.406], ["Ga", 0.0, 0.5, 0.3655], ["Ga", 0.1667, 0.8333, 0.3655], ["Ga", 0.0, 0.0, 0.3655], ["Ga", 0.1667, 0.3333, 0.3655], ["Ga", 0.3333, 0.6667, 0.3655], ["Ga", 0.3333, 0.1667, 0.3655], ["Ga", 0.5, 0.5, 0.3655], ["Ga", 0.6667, 0.8333, 0.3655], ["Ga", 0.5, 0.0, 0.3655], ["Ga", 0.6667, 0.3333, 0.3655], ["Ga", 0.8333, 0.6667, 0.3655], ["Ga", 0.8333, 0.1667, 0.3655], ["N", 0.1667, 0.6667, 0.3523], ["N", 0.3333, 1.0, 0.3523], ["N", 0.1667, 0.1667, 0.3523], ["N", 0.3333, 0.5, 0.3523], ["N", 0.5, 0.8333, 0.3523], ["N", 0.5, 0.3333, 0.3523], ["N", 0.6667, 0.6667, 0.3523], ["N", 0.8333, 1.0, 0.3523], ["N", 0.6667, 0.1667, 0.3523], ["N", 0.8333, 0.5, 0.3523], ["N", 0.0, 0.8333, 0.3523], ["N", 1.0, 0.3333, 0.3523], ["H", 0.3333, 1.0, 0.3312], ["H", 0.1667, 0.1667, 0.3312], ["H", 0.3333, 0.5, 0.3312], ["H", 0.5, 0.8333, 0.3312], ["H", 0.6667, 0.6667, 0.3312], ["H", 0.6667, 0.1667, 0.3312], ["H", 0.8333, 0.5, 0.3312], ["H", 0.0, 0.8333, 0.3312], ["H", 1.0, 0.3333, 0.3312], ["Ga", 0.0035, 0.505, 0.997], ["Ga", 0.1646, 0.8456, 0.998], ["Ga", 0.9891, 0.9933, 0.0003], ["Ga", 0.1673, 0.3253, 0.9994], ["Ga", 0.3294, 0.6714, 0.9979], ["Ga", 0.3389, 0.1686, 0.9998], ["Ga", 0.4986, 0.5028, 0.0106], ["Ga", 0.6602, 0.8279, 0.9998], ["Ga", 0.5004, 0.0002, 0.9993], ["Ga", 0.6684, 0.3322, 0.9989], ["Ga", 0.8268, 0.661, 0.9971], ["Ga", 0.8322, 0.1668, 0.0071], ["N", 0.1647, 0.6735, 0.0116], ["N", 0.3367, 0.0031, 0.0134], ["N", 0.1646, 0.1591, 0.013], ["N", 0.3281, 0.501, 0.013], ["N", 0.4963, 0.8314, 0.0131], ["N", 0.5033, 0.3362, 0.0141], ["N", 0.6682, 0.6676, 0.0147], ["N", 0.8249, 0.9963, 0.0142], ["N", 0.6655, 0.1669, 0.014], ["N", 0.8349, 0.4992, 0.0119], ["N", 0.9904, 0.8277, 0.0127], ["N", 0.0029, 0.3351, 0.012], ["Ga", 0.1662, 0.6684, 0.0525], ["Ga", 0.3332, 0.9995, 0.0534], ["Ga", 0.1666, 0.1651, 0.0534], ["Ga", 0.3299, 0.5008, 0.0546], ["Ga", 0.4992, 0.833, 0.0533], ["Ga", 0.5005, 0.3308, 0.0549], ["Ga", 0.6708, 0.6698, 0.055], ["Ga", 0.8326, 0.9981, 0.0547], ["Ga", 0.6646, 0.1664, 0.0545], ["Ga", 0.8342, 0.5008, 0.0526], ["Ga", 0.9992, 0.8321, 0.053], ["Ga", 0.0018, 0.3359, 0.0539], ["N", 0.0, 0.5, 0.067], ["N", 0.1667, 0.8333, 0.067], ["N", 0.0, 0.0, 0.067], ["N", 0.1667, 0.3333, 0.067], ["N", 0.3333, 0.6667, 0.067], ["N", 0.3333, 0.1667, 0.067], ["N", 0.5, 0.5, 0.067], ["N", 0.6667, 0.8333, 0.067], ["N", 0.5, 0.0, 0.067], ["N", 0.6667, 0.3333, 0.067], ["N", 0.8333, 0.6667, 0.067], ["N", 0.8333, 0.1667, 0.067], ["Ga", 0.0, 0.5, 0.1075], ["Ga", 0.1667, 0.8333, 0.1075], ["Ga", 0.0, 0.0, 0.1075], ["Ga", 0.1667, 0.3333, 0.1075], ["Ga", 0.3333, 0.6667, 0.1075], ["Ga", 0.3333, 0.1667, 0.1075], ["Ga", 0.5, 0.5, 0.1075], ["Ga", 0.6667, 0.8333, 0.1075], ["Ga", 0.5, 0.0, 0.1075], ["Ga", 0.6667, 0.3333, 0.1075], ["Ga", 0.8333, 0.6667, 0.1075], ["Ga", 0.8333, 0.1667, 0.1075], ["N", 0.1667, 0.6667, 0.1207], ["N", 0.3333, 1.0, 0.1207], ["N", 0.1667, 0.1667, 0.1207], ["N", 0.3333, 0.5, 0.1207], ["N", 0.5, 0.8333, 0.1207], ["N", 0.5, 0.3333, 0.1207], ["N", 0.6667, 0.6667, 0.1207], ["N", 0.8333, 1.0, 0.1207], ["N", 0.6667, 0.1667, 0.1207], ["N", 0.8333, 0.5, 0.1207], ["N", 0.0, 0.8333, 0.1207], ["N", 1.0, 0.3333, 0.1207], ["Ga", 0.1667, 0.6667, 0.1612], ["Ga", 0.3333, 1.0, 0.1612], ["Ga", 0.1667, 0.1667, 0.1612], ["Ga", 0.3333, 0.5, 0.1612], ["Ga", 0.5, 0.8333, 0.1612], ["Ga", 0.5, 0.3333, 0.1612], ["Ga", 0.6667, 0.6667, 0.1612], ["Ga", 0.8333, 1.0, 0.1612], ["Ga", 0.6667, 0.1667, 0.1612], ["Ga", 0.8333, 0.5, 0.1612], ["Ga", 0.0, 0.8333, 0.1612], ["Ga", 1.0, 0.3333, 0.1612], ["N", 0.0, 0.5, 0.1744], ["N", 0.1667, 0.8333, 0.1744], ["N", 0.0, 0.0, 0.1744], ["N", 0.1667, 0.3333, 0.1744], ["N", 0.3333, 0.6667, 0.1744], ["N", 0.3333, 0.1667, 0.1744], ["N", 0.5, 0.5, 0.1744], ["N", 0.6667, 0.8333, 0.1744], ["N", 0.5, 0.0, 0.1744], ["N", 0.6667, 0.3333, 0.1744], ["N", 0.8333, 0.6667, 0.1744], ["N", 0.8333, 0.1667, 0.1744], ["Ga", 0.0, 0.5, 0.2149], ["Ga", 0.1667, 0.8333, 0.2149], ["Ga", 0.0, 0.0, 0.2149], ["Ga", 0.1667, 0.3333, 0.2149], ["Ga", 0.3333, 0.6667, 0.2149], ["Ga", 0.3333, 0.1667, 0.2149], ["Ga", 0.5, 0.5, 0.2149], ["Ga", 0.6667, 0.8333, 0.2149], ["Ga", 0.5, 0.0, 0.2149], ["Ga", 0.6667, 0.3333, 0.2149], ["Ga", 0.8333, 0.6667, 0.2149], ["Ga", 0.8333, 0.1667, 0.2149], ["N", 0.1667, 0.6667, 0.2282], ["N", 0.3333, 1.0, 0.2282], ["N", 0.1667, 0.1667, 0.2282], ["N", 0.3333, 0.5, 0.2282], ["N", 0.5, 0.8333, 0.2282], ["N", 0.5, 0.3333, 0.2282], ["N", 0.6667, 0.6667, 0.2282], ["N", 0.8333, 1.0, 0.2282], ["N", 0.6667, 0.1667, 0.2282], ["N", 0.8333, 0.5, 0.2282], ["N", 0.0, 0.8333, 0.2282], ["N", 1.0, 0.3333, 0.2282], ["H", 0.3333, 1.0, 0.2493], ["H", 0.1667, 0.1667, 0.2493], ["H", 0.3333, 0.5, 0.2493], ["H", 0.5, 0.8333, 0.2493], ["H", 0.6667, 0.6667, 0.2493], ["H", 0.6667, 0.1667, 0.2493], ["H", 0.8333, 0.5, 0.2493], ["H", 0.0, 0.8333, 0.2493], ["H", 1.0, 0.3333, 0.2493], ["Y", 0.9435, 0.7893, 0.8745], ["Y", 0.8223, 0.3506, 0.7606], ["O", 0.8749, 0.078, 0.861], ["Y", 0.3054, 0.3097, 0.7103], ["O", 0.4893, 0.5209, 0.6202], ["O", 0.9249, 0.7672, 0.8081], ["O", 0.5596, 0.4998, 0.7131], ["O", 0.1266, 0.2834, 0.903], ["Y", 0.6912, 0.9571, 0.7649], ["Y", 0.2801, 0.7293, 0.7642], ["O", 0.7665, 0.5639, 0.7612], ["O", 0.9444, 0.2852, 0.6585], ["O", 0.6393, 0.7866, 0.9632], ["O", 0.6718, 0.3202, 0.6212], ["O", 0.1709, 0.8475, 0.7736], ["O", 0.6738, 0.2031, 0.6755], ["Y", 0.5876, 0.5014, 0.8796], ["O", 0.8895, 0.0142, 0.6673], ["O", 0.1941, 0.6019, 0.8993], ["O", 0.1156, 0.7494, 0.8553], ["Ca", 0.3228, 0.7917, 0.871], ["O", 0.3316, 0.0904, 0.8108], ["O", 0.3021, 0.1208, 0.9088], ["Y", 0.4835, 0.1419, 0.9313], ["Y", 0.8934, 0.1593, 0.8997], ["O", 0.7291, 0.723, 0.8904], ["O", 0.5384, 0.4973, 0.8065], ["O", 0.402, 0.9166, 0.9095], ["O", 0.8554, 0.1832, 0.772], ["O", 0.6026, 0.3851, 0.9129], ["Y", 0.1798, 0.144, 0.8779], ["O", 0.0763, 0.2517, 0.7141], ["Y", 0.149, 0.881, 0.8187], ["O", 0.3252, 0.1112, 0.6171], ["Y", 0.8567, 0.1534, 0.6964], ["Ca", 0.174, 0.1098, 0.6463], ["O", 0.7877, 0.6345, 0.9596], ["O", 0.9623, 0.6608, 0.9075], ["O", 0.3402, 0.2694, 0.7641], ["O", 0.5886, 0.7238, 0.6724], ["O", 0.9159, 0.966, 0.7666], ["Ca", 0.1705, 0.4601, 0.6447], ["O", 0.3291, 0.4854, 0.7369], ["O", 0.2882, 0.6336, 0.8031], ["O", 0.9528, 0.9944, 0.9634], ["O", 0.0881, 0.6021, 0.6716], ["Y", 0.0812, 0.4361, 0.805], ["O", 0.0998, 0.4496, 0.8498], ["Ca", 0.9214, 0.0308, 0.8176], ["O", 0.1188, 0.2718, 0.6181], ["Y", 0.7747, 0.5516, 0.8111], ["O", 0.0176, 0.5074, 0.9588], ["O", 0.6787, 0.9851, 0.7198], ["O", 0.5177, 0.0049, 0.9619], ["Y", 0.9516, 0.7951, 0.7611], ["Y", 0.5029, 0.6846, 0.8101], ["O", 0.9073, 0.6937, 0.6181], ["O", 0.5574, 0.7096, 0.7614], ["Y", 0.2807, 0.4853, 0.8737], ["Y", 0.1581, 0.0955, 0.9432], ["Y", 0.9819, 0.5201, 0.8729], ["O", 0.3604, 0.3461, 0.8581], ["O", 0.083, 0.872, 0.6614], ["Y", 0.3299, 0.2829, 0.8115], ["Y", 0.1883, 0.8395, 0.6986], ["O", 0.3192, 0.6705, 0.9597], ["O", 0.7007, 0.8685, 0.6206], ["O", 0.4738, 0.9362, 0.7664], ["O", 0.3942, 0.9231, 0.669], ["O", 0.9854, 0.9833, 0.6176], ["O", 0.5472, 0.0107, 0.6183], ["O", 0.9743, 0.7366, 0.7188], ["O", 0.7589, 0.5614, 0.6683], ["Y", 0.4935, 0.1393, 0.6467], ["O", 0.1893, 0.3129, 0.9624], ["Y", 0.1906, 0.4705, 0.9354], ["Y", 0.7878, 0.5376, 0.7126], ["O", 0.4538, 0.6861, 0.8569], ["Y", 0.8377, 0.4073, 0.6538], ["Ca", 0.5348, 0.0748, 0.712], ["O", 0.6822, 0.8831, 0.8153], ["Y", 0.4778, 0.6765, 0.7135], ["O", 0.6607, 0.316, 0.9617], ["Ca", 0.6764, 0.8734, 0.8665], ["Y", 0.8881, 0.109, 0.63], ["Y", 0.1157, 0.7233, 0.6357], ["Ca", 0.4998, 0.4422, 0.9463], ["O", 0.786, 0.5496, 0.8572], ["O", 0.006, 0.4992, 0.6187], ["O", 0.292, 0.7152, 0.7186], ["Y", 0.8129, 0.8284, 0.9337], ["O", 0.7136, 0.9543, 0.9138], ["Y", 0.5262, 0.4873, 0.7582], ["O", 0.3728, 0.2045, 0.9625], ["O", 0.8761, 0.3498, 0.9039], ["O", 0.4095, 0.5196, 0.9143], ["Y", 0.8242, 0.4719, 0.9343], ["Ca", 0.0623, 0.1953, 0.7601], ["Y", 0.1243, 0.4848, 0.7141], ["O", 0.8793, 0.4375, 0.8044], ["O", 0.0801, 0.4972, 0.7589], ["Y", 0.5022, 0.8255, 0.6448], ["O", 0.0737, 0.9852, 0.8466], ["O", 0.5985, 0.2461, 0.7494], ["Y", 0.5109, 0.8405, 0.9364], ["O", 0.3092, 0.6889, 0.6204], ["O", 0.3161, 0.4829, 0.6819], ["O", 0.882, 0.3965, 0.7141], ["O", 0.1662, 0.9043, 0.9623], ["O", 0.3063, 0.0332, 0.7219], ["Ca", 0.1697, 0.7574, 0.9314], ["Y", 0.8518, 0.8042, 0.6505], ["Y", 0.5243, 0.4958, 0.6624], ["O", 0.1244, 0.2581, 0.8056], ["O", 0.386, 0.2597, 0.6709], ["O", 0.0054, 0.9692, 0.9069], ["Y", 0.3874, 0.0846, 0.765]]}, "structure_after_r2scan": {"lattice_angstrom": [[9.567, 5.524, 0.0], [-9.567, 5.524, 0.0], [0.0, 0.0, 48.336]], "sites_fractional": [["Ga", 0.9971, 0.4995, 0.5819], ["Ga", 0.1702, 0.8374, 0.5715], ["Ga", 0.0058, 1.0, 0.5806], ["Ga", 0.1649, 0.3246, 0.5822], ["Ga", 0.331, 0.6651, 0.5824], ["Ga", 0.3356, 0.1637, 0.5812], ["Ga", 0.5005, 0.5028, 0.584], ["Ga", 0.6716, 0.8336, 0.5831], ["Ga", 0.508, 0.9992, 0.5816], ["Ga", 0.6664, 0.3361, 0.5834], ["Ga", 0.8434, 0.6686, 0.583], ["Ga", 0.8327, 0.1708, 0.5696], ["N", 0.1655, 0.6659, 0.567], ["N", 0.3426, 0.9999, 0.5661], ["N", 0.1703, 0.1642, 0.5667], ["N", 0.3293, 0.4976, 0.5688], ["N", 0.5023, 0.8292, 0.5682], ["N", 0.5004, 0.3353, 0.5687], ["N", 0.6739, 0.6687, 0.5692], ["N", 0.8362, 0.0025, 0.567], ["N", 0.665, 0.1702, 0.5662], ["N", 0.8324, 0.4988, 0.5678], ["N", 0.0021, 0.8356, 0.5655], ["N", 0.0037, 0.3371, 0.5667], ["Ga", 0.1669, 0.6644, 0.5263], ["Ga", 0.3367, 0.0027, 0.5259], ["Ga", 0.1676, 0.1668, 0.5271], ["Ga", 0.3336, 0.4996, 0.5282], ["Ga", 0.5003, 0.8322, 0.5279], ["Ga", 0.5004, 0.3348, 0.5282], ["Ga", 0.6674, 0.6662, 0.5285], ["Ga", 0.8331, 0.9968, 0.5262], ["Ga", 0.663, 0.1677, 0.5259], ["Ga", 0.8325, 0.4998, 0.5278], ["Ga", 0.9975, 0.8329, 0.5257], ["Ga", 0.0043, 0.3373, 0.5261], ["N", 0.0, 0.5, 0.5135], ["N", 0.1667, 0.8333, 0.5135], ["N", 0.0, 0.0, 0.5135], ["N", 0.1667, 0.3333, 0.5135], ["N", 0.3333, 0.6667, 0.5135], ["N", 0.3333, 0.1667, 0.5135], ["N", 0.5, 0.5, 0.5135], ["N", 0.6667, 0.8333, 0.5135], ["N", 0.5, 0.0, 0.5135], ["N", 0.6667, 0.3333, 0.5135], ["N", 0.8333, 0.6667, 0.5135], ["N", 0.8333, 0.1667, 0.5135], ["Ga", 0.0, 0.5, 0.473], ["Ga", 0.1667, 0.8333, 0.473], ["Ga", 0.0, 0.0, 0.473], ["Ga", 0.1667, 0.3333, 0.473], ["Ga", 0.3333, 0.6667, 0.473], ["Ga", 0.3333, 0.1667, 0.473], ["Ga", 0.5, 0.5, 0.473], ["Ga", 0.6667, 0.8333, 0.473], ["Ga", 0.5, 0.0, 0.473], ["Ga", 0.6667, 0.3333, 0.473], ["Ga", 0.8333, 0.6667, 0.473], ["Ga", 0.8333, 0.1667, 0.473], ["N", 0.1667, 0.6667, 0.4598], ["N", 0.3333, 1.0, 0.4598], ["N", 0.1667, 0.1667, 0.4598], ["N", 0.3333, 0.5, 0.4598], ["N", 0.5, 0.8333, 0.4598], ["N", 0.5, 0.3333, 0.4598], ["N", 0.6667, 0.6667, 0.4598], ["N", 0.8333, 1.0, 0.4598], ["N", 0.6667, 0.1667, 0.4598], ["N", 0.8333, 0.5, 0.4598], ["N", 0.0, 0.8333, 0.4598], ["N", 1.0, 0.3333, 0.4598], ["Ga", 0.1667, 0.6667, 0.4193], ["Ga", 0.3333, 1.0, 0.4193], ["Ga", 0.1667, 0.1667, 0.4193], ["Ga", 0.3333, 0.5, 0.4193], ["Ga", 0.5, 0.8333, 0.4193], ["Ga", 0.5, 0.3333, 0.4193], ["Ga", 0.6667, 0.6667, 0.4193], ["Ga", 0.8333, 1.0, 0.4193], ["Ga", 0.6667, 0.1667, 0.4193], ["Ga", 0.8333, 0.5, 0.4193], ["Ga", 0.0, 0.8333, 0.4193], ["Ga", 1.0, 0.3333, 0.4193], ["N", 0.0, 0.5, 0.406], ["N", 0.1667, 0.8333, 0.406], ["N", 0.0, 0.0, 0.406], ["N", 0.1667, 0.3333, 0.406], ["N", 0.3333, 0.6667, 0.406], ["N", 0.3333, 0.1667, 0.406], ["N", 0.5, 0.5, 0.406], ["N", 0.6667, 0.8333, 0.406], ["N", 0.5, 0.0, 0.406], ["N", 0.6667, 0.3333, 0.406], ["N", 0.8333, 0.6667, 0.406], ["N", 0.8333, 0.1667, 0.406], ["Ga", 0.0, 0.5, 0.3655], ["Ga", 0.1667, 0.8333, 0.3655], ["Ga", 0.0, 0.0, 0.3655], ["Ga", 0.1667, 0.3333, 0.3655], ["Ga", 0.3333, 0.6667, 0.3655], ["Ga", 0.3333, 0.1667, 0.3655], ["Ga", 0.5, 0.5, 0.3655], ["Ga", 0.6667, 0.8333, 0.3655], ["Ga", 0.5, 0.0, 0.3655], ["Ga", 0.6667, 0.3333, 0.3655], ["Ga", 0.8333, 0.6667, 0.3655], ["Ga", 0.8333, 0.1667, 0.3655], ["N", 0.1667, 0.6667, 0.3523], ["N", 0.3333, 1.0, 0.3523], ["N", 0.1667, 0.1667, 0.3523], ["N", 0.3333, 0.5, 0.3523], ["N", 0.5, 0.8333, 0.3523], ["N", 0.5, 0.3333, 0.3523], ["N", 0.6667, 0.6667, 0.3523], ["N", 0.8333, 1.0, 0.3523], ["N", 0.6667, 0.1667, 0.3523], ["N", 0.8333, 0.5, 0.3523], ["N", 0.0, 0.8333, 0.3523], ["N", 1.0, 0.3333, 0.3523], ["H", 0.3333, 1.0, 0.3312], ["H", 0.1667, 0.1667, 0.3312], ["H", 0.3333, 0.5, 0.3312], ["H", 0.5, 0.8333, 0.3312], ["H", 0.6667, 0.6667, 0.3312], ["H", 0.6667, 0.1667, 0.3312], ["H", 0.8333, 0.5, 0.3312], ["H", 0.0, 0.8333, 0.3312], ["H", 1.0, 0.3333, 0.3312], ["Ga", 0.0013, 0.5052, 0.9964], ["Ga", 0.1642, 0.8444, 0.9985], ["Ga", 0.987, 0.9936, 0.0006], ["Ga", 0.1698, 0.3272, 0.9983], ["Ga", 0.3284, 0.6714, 0.9977], ["Ga", 0.3382, 0.1664, 0.0011], ["Ga", 0.5005, 0.5032, 0.0085], ["Ga", 0.6587, 0.8285, 0.9994], ["Ga", 0.499, 0.9986, 0.9992], ["Ga", 0.6674, 0.3314, 0.998], ["Ga", 0.8302, 0.6649, 0.9974], ["Ga", 0.8317, 0.1662, 0.0062], ["N", 0.1632, 0.6721, 0.0119], ["N", 0.3359, 0.0009, 0.014], ["N", 0.1641, 0.1606, 0.013], ["N", 0.33, 0.5016, 0.0126], ["N", 0.4951, 0.8306, 0.0133], ["N", 0.5038, 0.3364, 0.014], ["N", 0.6684, 0.6686, 0.0142], ["N", 0.8233, 0.9961, 0.0145], ["N", 0.665, 0.1664, 0.0138], ["N", 0.8333, 0.499, 0.0118], ["N", 0.9923, 0.8305, 0.0134], ["N", 0.0034, 0.3351, 0.0113], ["Ga", 0.1659, 0.6681, 0.0524], ["Ga", 0.3332, 0.9988, 0.0536], ["Ga", 0.1662, 0.1654, 0.0532], ["Ga", 0.3307, 0.501, 0.0539], ["Ga", 0.499, 0.8329, 0.0531], ["Ga", 0.5009, 0.3318, 0.0546], ["Ga", 0.6701, 0.6694, 0.0544], ["Ga", 0.832, 0.9982, 0.0546], ["Ga", 0.6645, 0.1663, 0.0541], ["Ga", 0.8338, 0.5004, 0.0523], ["Ga", 0.9992, 0.8323, 0.0532], ["Ga", 0.002, 0.336, 0.0533], ["N", 0.0, 0.5, 0.067], ["N", 0.1667, 0.8333, 0.067], ["N", 0.0, 0.0, 0.067], ["N", 0.1667, 0.3333, 0.067], ["N", 0.3333, 0.6667, 0.067], ["N", 0.3333, 0.1667, 0.067], ["N", 0.5, 0.5, 0.067], ["N", 0.6667, 0.8333, 0.067], ["N", 0.5, 0.0, 0.067], ["N", 0.6667, 0.3333, 0.067], ["N", 0.8333, 0.6667, 0.067], ["N", 0.8333, 0.1667, 0.067], ["Ga", 0.0, 0.5, 0.1075], ["Ga", 0.1667, 0.8333, 0.1075], ["Ga", 0.0, 0.0, 0.1075], ["Ga", 0.1667, 0.3333, 0.1075], ["Ga", 0.3333, 0.6667, 0.1075], ["Ga", 0.3333, 0.1667, 0.1075], ["Ga", 0.5, 0.5, 0.1075], ["Ga", 0.6667, 0.8333, 0.1075], ["Ga", 0.5, 0.0, 0.1075], ["Ga", 0.6667, 0.3333, 0.1075], ["Ga", 0.8333, 0.6667, 0.1075], ["Ga", 0.8333, 0.1667, 0.1075], ["N", 0.1667, 0.6667, 0.1207], ["N", 0.3333, 1.0, 0.1207], ["N", 0.1667, 0.1667, 0.1207], ["N", 0.3333, 0.5, 0.1207], ["N", 0.5, 0.8333, 0.1207], ["N", 0.5, 0.3333, 0.1207], ["N", 0.6667, 0.6667, 0.1207], ["N", 0.8333, 1.0, 0.1207], ["N", 0.6667, 0.1667, 0.1207], ["N", 0.8333, 0.5, 0.1207], ["N", 0.0, 0.8333, 0.1207], ["N", 1.0, 0.3333, 0.1207], ["Ga", 0.1667, 0.6667, 0.1612], ["Ga", 0.3333, 1.0, 0.1612], ["Ga", 0.1667, 0.1667, 0.1612], ["Ga", 0.3333, 0.5, 0.1612], ["Ga", 0.5, 0.8333, 0.1612], ["Ga", 0.5, 0.3333, 0.1612], ["Ga", 0.6667, 0.6667, 0.1612], ["Ga", 0.8333, 1.0, 0.1612], ["Ga", 0.6667, 0.1667, 0.1612], ["Ga", 0.8333, 0.5, 0.1612], ["Ga", 0.0, 0.8333, 0.1612], ["Ga", 1.0, 0.3333, 0.1612], ["N", 0.0, 0.5, 0.1744], ["N", 0.1667, 0.8333, 0.1744], ["N", 0.0, 0.0, 0.1744], ["N", 0.1667, 0.3333, 0.1744], ["N", 0.3333, 0.6667, 0.1744], ["N", 0.3333, 0.1667, 0.1744], ["N", 0.5, 0.5, 0.1744], ["N", 0.6667, 0.8333, 0.1744], ["N", 0.5, 0.0, 0.1744], ["N", 0.6667, 0.3333, 0.1744], ["N", 0.8333, 0.6667, 0.1744], ["N", 0.8333, 0.1667, 0.1744], ["Ga", 0.0, 0.5, 0.2149], ["Ga", 0.1667, 0.8333, 0.2149], ["Ga", 0.0, 0.0, 0.2149], ["Ga", 0.1667, 0.3333, 0.2149], ["Ga", 0.3333, 0.6667, 0.2149], ["Ga", 0.3333, 0.1667, 0.2149], ["Ga", 0.5, 0.5, 0.2149], ["Ga", 0.6667, 0.8333, 0.2149], ["Ga", 0.5, 0.0, 0.2149], ["Ga", 0.6667, 0.3333, 0.2149], ["Ga", 0.8333, 0.6667, 0.2149], ["Ga", 0.8333, 0.1667, 0.2149], ["N", 0.1667, 0.6667, 0.2282], ["N", 0.3333, 1.0, 0.2282], ["N", 0.1667, 0.1667, 0.2282], ["N", 0.3333, 0.5, 0.2282], ["N", 0.5, 0.8333, 0.2282], ["N", 0.5, 0.3333, 0.2282], ["N", 0.6667, 0.6667, 0.2282], ["N", 0.8333, 1.0, 0.2282], ["N", 0.6667, 0.1667, 0.2282], ["N", 0.8333, 0.5, 0.2282], ["N", 0.0, 0.8333, 0.2282], ["N", 1.0, 0.3333, 0.2282], ["H", 0.3333, 1.0, 0.2493], ["H", 0.1667, 0.1667, 0.2493], ["H", 0.3333, 0.5, 0.2493], ["H", 0.5, 0.8333, 0.2493], ["H", 0.6667, 0.6667, 0.2493], ["H", 0.6667, 0.1667, 0.2493], ["H", 0.8333, 0.5, 0.2493], ["H", 0.0, 0.8333, 0.2493], ["H", 1.0, 0.3333, 0.2493], ["Y", 0.9405, 0.8027, 0.8738], ["Y", 0.8218, 0.36, 0.7622], ["O", 0.869, 0.0911, 0.8617], ["Y", 0.302, 0.3184, 0.7108], ["O", 0.4926, 0.5239, 0.6205], ["O", 0.9232, 0.7789, 0.8085], ["O", 0.5554, 0.5045, 0.7134], ["O", 0.1161, 0.2988, 0.902], ["Y", 0.6917, 0.9711, 0.7664], ["Y", 0.2726, 0.7408, 0.7649], ["O", 0.7642, 0.5755, 0.7615], ["O", 0.936, 0.2864, 0.6575], ["O", 0.6359, 0.7945, 0.9627], ["O", 0.6663, 0.3219, 0.6209], ["O", 0.1676, 0.8631, 0.7742], ["O", 0.6656, 0.2049, 0.6746], ["Y", 0.5866, 0.5202, 0.8789], ["O", 0.888, 0.0174, 0.6675], ["O", 0.1853, 0.6122, 0.8992], ["O", 0.1107, 0.7627, 0.8557], ["Ca", 0.3156, 0.8016, 0.8709], ["O", 0.3302, 0.1033, 0.8115], ["O", 0.3147, 0.1691, 0.9119], ["Y", 0.4849, 0.142, 0.9322], ["Y", 0.8828, 0.1739, 0.8999], ["O", 0.7269, 0.7402, 0.8899], ["O", 0.5336, 0.5107, 0.8069], ["O", 0.3943, 0.9271, 0.9098], ["O", 0.861, 0.1995, 0.7766], ["O", 0.602, 0.4082, 0.9129], ["Y", 0.1758, 0.16, 0.8793], ["O", 0.0729, 0.2613, 0.7149], ["Y", 0.146, 0.8962, 0.8193], ["O", 0.3205, 0.1121, 0.6168], ["Y", 0.8592, 0.1615, 0.6961], ["Ca", 0.1718, 0.1137, 0.6465], ["O", 0.8087, 0.6565, 0.96], ["O", 0.9538, 0.6691, 0.9069], ["O", 0.3375, 0.277, 0.7644], ["O", 0.577, 0.7272, 0.6732], ["O", 0.9133, 0.979, 0.7671], ["Ca", 0.1635, 0.4584, 0.6454], ["O", 0.325, 0.4927, 0.7376], ["O", 0.2817, 0.6428, 0.8032], ["O", 0.9484, 0.0007, 0.9642], ["O", 0.0823, 0.6012, 0.6729], ["Y", 0.0742, 0.4434, 0.8051], ["O", 0.0903, 0.461, 0.8497], ["Ca", 0.9194, 0.0521, 0.8184], ["O", 0.1154, 0.2734, 0.6182], ["Y", 0.7697, 0.5644, 0.8108], ["O", 0.0101, 0.5089, 0.9584], ["O", 0.6876, 0.0157, 0.7224], ["O", 0.5094, 0.9986, 0.962], ["Y", 0.9478, 0.807, 0.7617], ["Y", 0.499, 0.6996, 0.8094], ["O", 0.9126, 0.6979, 0.6181], ["O", 0.5574, 0.7217, 0.7613], ["Y", 0.2732, 0.4987, 0.8725], ["Y", 0.1531, 0.0839, 0.9449], ["Y", 0.9698, 0.53, 0.872], ["O", 0.3552, 0.3591, 0.8589], ["O", 0.0784, 0.8762, 0.6622], ["Y", 0.3299, 0.2958, 0.8123], ["Y", 0.1895, 0.8476, 0.6994], ["O", 0.3122, 0.672, 0.9599], ["O", 0.698, 0.8682, 0.6204], ["O", 0.4698, 0.942, 0.7693], ["O", 0.3562, 0.9018, 0.6626], ["O", 0.9839, 0.986, 0.6177], ["O", 0.5504, 0.015, 0.6182], ["O", 0.9755, 0.7462, 0.7198], ["O", 0.7559, 0.5679, 0.6689], ["Y", 0.4867, 0.1376, 0.6463], ["O", 0.2003, 0.3223, 0.9611], ["Y", 0.1767, 0.476, 0.9344], ["Y", 0.7877, 0.5482, 0.7132], ["O", 0.4495, 0.7002, 0.8566], ["Y", 0.8332, 0.4133, 0.6532], ["Ca", 0.5512, 0.1116, 0.7146], ["O", 0.681, 0.8955, 0.8158], ["Y", 0.4701, 0.6806, 0.7142], ["O", 0.6644, 0.3087, 0.9611], ["Ca", 0.6708, 0.8869, 0.8661], ["Y", 0.8815, 0.1064, 0.6302], ["Y", 0.1283, 0.7332, 0.6382], ["Ca", 0.4287, 0.3957, 0.9389], ["O", 0.7817, 0.5643, 0.8568], ["O", 0.008, 0.5061, 0.6192], ["O", 0.2877, 0.7224, 0.7193], ["Y", 0.8085, 0.835, 0.9335], ["O", 0.708, 0.9646, 0.914], ["Y", 0.522, 0.4971, 0.7586], ["O", 0.3684, 0.1903, 0.9642], ["O", 0.8617, 0.3597, 0.9031], ["O", 0.3961, 0.5401, 0.9132], ["Y", 0.8117, 0.4826, 0.9338], ["Ca", 0.0625, 0.2064, 0.7611], ["Y", 0.1187, 0.493, 0.715], ["O", 0.8758, 0.4513, 0.8054], ["O", 0.0743, 0.5085, 0.7594], ["Y", 0.4966, 0.8231, 0.6438], ["O", 0.0723, 0.0014, 0.8475], ["O", 0.5985, 0.2562, 0.7523], ["Y", 0.5006, 0.8353, 0.935], ["O", 0.3078, 0.6842, 0.6198], ["O", 0.3118, 0.4862, 0.6825], ["O", 0.8731, 0.3988, 0.7149], ["O", 0.1603, 0.8999, 0.963], ["O", 0.3176, 0.0393, 0.722], ["Ca", 0.1564, 0.7562, 0.9309], ["Y", 0.8556, 0.8057, 0.6505], ["Y", 0.5199, 0.5004, 0.6634], ["O", 0.1268, 0.2722, 0.8064], ["O", 0.3816, 0.2636, 0.6711], ["O", 0.0127, 0.9758, 0.9078], ["Y", 0.3852, 0.0926, 0.7665]]}, "definitions": "The barrier for holes is the channel's valence edge less the insulator's, and that for electrons is the insulator's conduction edge less the channel's. By our own rule, the glass's valence edge passes over one filled level for every 20 anions, which in oxides usually puts it 0.2 to 0.7 eV under the highest, and with nitrogen can put it further. Its conduction edge passes over up to as many empty levels that are spread over fewer than ten atoms.", "run_times": ["r²SCAN and HSE06 on the channel's crystal (4 atoms): 11 s on 16 vCPUs (Intel Xeon).", "melt, quench and vibrations of the glass with PET-MAD, 6 runs (96 atoms): 1,374 to 2,374 s each on 4 vCPUs (AMD EPYC).", "r²SCAN relaxation of the glass in the DFT code, 6 runs (96 atoms): 204 to 622 s each on 16 vCPUs (AMD EPYC, Intel Xeon).", "levels of the glass in the DFT code, once with HSE06 and twice with dielectric-dependent PBE0, 6 runs (96 atoms): 176 to 250 s each on 16 vCPUs (AMD EPYC).", "melt and quench of the insulator on the channel with PET-MAD, 10 runs (285 atoms): 653 to 2,272 s each on 16 vCPUs (AMD EPYC, Intel Xeon).", "r²SCAN relaxation of the stack in the DFT code, 10 runs (375 atoms): 393 to 1,110 s each on 16 vCPUs (AMD EPYC, Intel Xeon)."]}